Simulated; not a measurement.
{"material": "ZrAg on AlN(000-1)", "family": "contacts to nitride semiconductors", "design": {"semiconductor": "AlN", "face": "(000-1)", "contact": "ZrAg"}, "name": "ZrAg on AlN(000-1)", "semiconductor": "AlN", "semiconductor_face": "(000-1)", "contact": "ZrAg", "contact_structure": "relaxed from COD 1509569", "contact_space_group": "P4/nmm", "spin": "none, so any magnetic order is left out", "terminating_element": null, "segregated_element": null, "method": "Periodic cells of alternating semiconductor and contact, each with two interfaces and its own orientation of the contact, which takes the strain. The learned potential PET-MAD chose each cell's endings and arrangement. Our DFT code then relaxed all but the semiconductor's middle in r²SCAN (PAW, 480 eV). A barrier joins r²SCAN's Fermi level to the bulk's HSE06 band edges through the electrostatic potential in that middle, with spin–orbit coupling in the valence edge. It is the named face's, and the interface energy is the mean of that face's and the opposite one's. The interface energy is against the bulk semiconductor and the strained contact, whose strain energy is the learned potential's, at the chemical potentials given, which are in the middle of any range that is left free, and against the pure element for any added atoms. That with no reservoir has each cell at the potentials that favour it least, of those that the two crystals allow. A relaxation has settled once its forces are under 0.12 eV/Å and the next step promises under 0.03 eV, or once they are under 0.35 eV/Å and two steps have gained under 0.03 eV.", "check_against_measurements": {"summary": "This method failed its comparison with measurements on such contacts. Against published electron barriers of 13 contacts on GaN and AlN, it was 1.16 eV off (root mean square), though studies of n-type and p-type layers differ by more than that among themselves. Within one study, the difference between two contacts was 1.00 eV off, which is worse than the 0.42 eV of predicting none. AlGaN₂, BN, most compounds and interface energies are unchecked. That comparison came before the search was made to favour stoichiometric faces, and a rerun of most of its cases was still worse than predicting none. The calculated gaps of GaN and AlN are 3.15 and 5.61 eV, against a measured 3.43 (Liu et al., MRS Proceedings) and 6.02 (Physical Review B 82, 075208, 2010). So these values are this method's, and aren't known to be a real contact's.", "properties": {}}, "notes": ["with one cell, the barrier is that of the arrangement found, and another search could give a different one", "on this polar face the barrier is rough, as the potential's slope in the semiconductor's middle is followed in a straight line to the face", "every interface is clean and at 0 K; the search lets the outer 3 to 4 Å of each crystal mix, which for a reactive metal can take up most or all of the contact, as that may be only 11 Å thick", "the search is short and can miss the lowest arrangement, and the barriers have no image lowering or band bending", "the k-mesh is shifted to leave out the zone's centre, so states at a band's very edge aren't sampled; a negative barrier means that the Fermi level lies in the band, and its size is rough", "VASP supplied the band edges' small steps from the k-mesh to the true extrema, and the spin–orbit shift", "in choosing the cells, any more or less N than a stoichiometric face has was priced at whichever end of the semiconductor's range of chemical potentials favours it least", "the search could add or remove outer atoms, so the element that meets the contact needn't be the one that usually ends this face"], "electron_barrier_eV": 2.4, "hole_barrier_eV": 3.21, "hse06_band_gap_eV": 5.61, "interface_energy_J_per_m2": 2.15, "interface_energy_with_no_reservoir_J_per_m2": 2.17, "values_are": "means over the cells", "cells_without_a_result": 0, "barrier_standard_error_eV": 0.27, "barrier_standard_error_is": "from the 0.27 eV by which such a contact's cells usually scatter", "chemical_potentials_against_the_elements_eV": {"Al": -1.63, "N": -1.63, "Zr": -0.13, "Ag": -0.13}, "cells": [{"contact_face": "(100)", "contact_strains_percent": [3.1, -6.1], "area_angstrom2": 66.8, "formula": "Ag26Al72N72Zr25", "electron_barrier_eV": 2.4, "hole_barrier_eV": 3.21, "interface_energy_J_per_m2": 2.15, "rough_electron_barrier_at_the_opposite_face_eV": 2.43, "k_mesh": [4, 4, 1], "largest_force_eV_per_angstrom": 0.1, "relaxation_settled": true, "thickest_mixed_layer_angstrom": 0.0, "contact_atoms": 51, "contact_atoms_over_3.6_angstrom_from_the_semiconductors": 36, "structure_from_the_learned_potential": {"lattice_angstrom": [[6.212, 0.0, 0.0], [0.0, 10.759, 0.0], [-1.04, -1.752, 38.231]], "species": ["Zr", "Ag", "Ag", "Zr", "Ag", "Zr", "Zr", "Zr", "Ag", "Zr", "Ag", "Ag", "Ag", "Ag", "Al", "Al", "Al", "Al", "Al", "Al", "Al", "Al", "N", "N", "N", "N", "N", "N", "N", "N", "Al", "Al", "Al", "Al", "Al", "Al", "Al", "Al", "N", "N", "N", "N", "N", "N", "N", "N", "Al", "Al", "Al", "Al", "Al", "Al", "Al", "Al", "N", "N", "N", "N", "N", "N", "N", "N", "Al", "Al", "Al", "Al", "Al", "Al", "Al", "Al", "N", "N", "N", "N", "N", "N", "N", "N", "Al", "Al", "Al", "Al", "Al", "Al", "Al", "Al", "N", "N", "N", "N", "N", "N", "N", "N", "Al", "Al", "Al", "Al", "Al", "Al", "Al", "Al", "N", "N", "N", "N", "N", "N", "N", "N", "Al", "Al", "Al", "Al", "Al", "Al", "Al", "Al", "N", "N", "N", "N", "N", "N", "N", "N", "Al", "Al", "Al", "Al", "Al", "Al", "Al", "Al", "N", "N", "N", "N", "N", "N", "N", "N", "Al", "Al", "Al", "Al", "Al", "Al", "Al", "Al", "N", "N", "N", "N", "N", "N", "N", "N", "Zr", "Zr", "Ag", "Zr", "Zr", "Ag", "Ag", "Ag", "Ag", "Ag", "Zr", "Zr", "Zr", "Zr", "Zr", "Zr", "Ag", "Ag", "Ag", "Zr", "Zr", "Zr", "Ag", "Ag", "Ag", "Zr", "Zr", "Zr", "Ag", "Ag", "Ag", "Zr", "Zr", "Zr", "Ag", "Ag", "Ag"], "cartesian_positions_angstrom": [[4.187, 5.234, -14.972], [0.969, 8.954, -14.877], [0.873, 1.965, -15.009], [4.168, 1.776, -14.931], [0.865, 4.955, -14.976], [4.192, 8.834, -14.817], [1.84, 6.675, -13.119], [2.741, 3.615, -12.914], [5.83, 3.475, -12.783], [1.654, 0.649, -12.788], [4.85, 6.404, -12.456], [4.699, 0.758, -12.36], [6.14, 8.966, -12.369], [3.204, 9.012, -12.207], [3.1, 5.422, -10.406], [1.502, 2.667, -10.404], [0.022, 5.368, -10.334], [4.673, 2.677, -10.312], [6.192, 10.732, -10.227], [1.552, 8.118, -10.204], [3.14, -0.002, -10.168], [4.677, 8.049, -10.106], [3.093, 3.59, -9.822], [1.553, 6.302, -9.719], [1.548, 0.881, -9.717], [6.208, 3.588, -9.701], [4.667, 6.241, -9.666], [4.675, 0.914, -9.613], [3.124, 8.962, -9.563], [6.211, 8.967, -9.565], [3.096, 3.591, -7.821], [6.211, 3.59, -7.773], [1.555, 6.273, -7.763], [1.55, 0.905, -7.752], [4.661, 6.25, -7.733], [4.664, 0.913, -7.701], [3.107, 8.962, -7.657], [0.006, 8.966, -7.66], [1.558, 2.695, -7.218], [3.099, 5.365, -7.208], [4.646, 2.714, -7.203], [0.011, 5.374, -7.191], [3.101, 0.013, -7.171], [0.008, 0.013, -7.16], [1.556, 8.052, -7.152], [4.663, 8.048, -7.156], [0.006, 5.374, -5.268], [1.555, 8.057, -5.24], [0.005, 0.01, -5.245], [1.556, 2.696, -5.28], [3.103, 5.37, -5.275], [4.661, 8.057, -5.241], [3.104, 10.769, -5.249], [4.654, 2.704, -5.273], [4.658, 6.264, -4.694], [6.213, 8.966, -4.69], [4.658, 0.906, -4.696], [6.213, 3.583, -4.7], [1.555, 6.267, -4.688], [3.107, 8.968, -4.692], [1.554, 0.906, -4.688], [3.102, 3.586, -4.693], [4.659, 6.276, -2.781], [6.212, 8.966, -2.781], [4.659, 0.897, -2.781], [6.212, 3.586, -2.781], [1.553, 6.276, -2.781], [3.106, 8.966, -2.781], [1.553, 0.897, -2.781], [3.106, 3.586, -2.781], [0.0, 5.38, -2.193], [1.553, 8.069, -2.193], [0.0, 0.0, -2.193], [1.553, 2.69, -2.193], [3.106, 5.38, -2.193], [4.659, 8.069, -2.193], [3.106, 10.759, -2.193], [4.659, 2.69, -2.193], [0.0, 5.38, -0.294], [1.553, 8.069, -0.294], [0.0, 0.0, -0.294], [1.553, 2.69, -0.294], [3.106, 5.38, -0.294], [4.659, 8.069, -0.294], [3.106, 10.759, -0.294], [4.659, 2.69, -0.294], [4.659, 6.276, 0.294], [6.212, 8.966, 0.294], [4.659, 0.897, 0.294], [6.212, 3.586, 0.294], [1.553, 6.276, 0.294], [3.106, 8.966, 0.294], [1.553, 0.897, 0.294], [3.106, 3.586, 0.294], [4.659, 6.276, 2.193], [6.212, 8.966, 2.193], [4.659, 0.897, 2.193], [6.212, 3.586, 2.193], [1.553, 6.276, 2.193], [3.106, 8.966, 2.193], [1.553, 0.897, 2.193], [3.106, 3.586, 2.193], [0.0, 5.38, 2.781], [1.553, 8.069, 2.781], [0.0, 0.0, 2.781], [1.553, 2.69, 2.781], [3.106, 5.38, 2.781], [4.659, 8.069, 2.781], [3.106, 10.759, 2.781], [4.659, 2.69, 2.781], [0.001, 5.378, 4.679], [1.55, 8.061, 4.676], [0.001, -0.003, 4.671], [1.551, 2.7, 4.672], [3.107, 5.384, 4.681], [4.662, 8.06, 4.673], [3.107, 10.759, 4.656], [4.663, 2.7, 4.671], [4.664, 6.266, 5.308], [6.21, 8.959, 5.277], [4.653, 0.904, 5.258], [6.212, 3.593, 5.314], [1.549, 6.266, 5.308], [3.106, 8.966, 5.258], [1.56, 0.904, 5.259], [3.106, 3.589, 5.283], [4.652, 0.914, 7.124], [1.563, 0.911, 7.126], [3.107, 8.951, 7.128], [3.106, 3.594, 7.158], [6.205, 8.949, 7.161], [1.547, 6.263, 7.209], [4.668, 6.264, 7.208], [6.211, 3.609, 7.214], [0.0, 0.026, 7.68], [1.57, 8.069, 7.753], [3.11, 10.752, 7.761], [4.633, 8.064, 7.769], [1.566, 2.688, 7.788], [4.645, 2.689, 7.789], [3.11, 5.363, 7.817], [0.001, 5.384, 7.92], [0.003, 10.698, 9.507], [3.124, 10.727, 9.614], [1.535, 8.111, 9.626], [1.594, 2.702, 9.654], [4.623, 2.702, 9.656], [4.662, 8.089, 9.659], [3.119, 5.372, 9.693], [0.004, 5.396, 9.885], [6.199, 8.979, 10.036], [1.549, 0.866, 10.303], [4.685, 0.883, 10.316], [6.209, 3.464, 10.336], [3.101, 3.584, 10.363], [1.647, 6.365, 10.376], [4.581, 6.346, 10.419], [3.099, 8.963, 10.42], [0.034, 1.48, 11.804], [2.988, 7.197, 12.021], [0.073, 9.462, 12.224], [2.967, 10.683, 12.395], [3.139, 3.499, 12.544], [6.072, 6.805, 12.595], [0.016, 4.02, 12.719], [4.52, 8.81, 14.223], [4.602, 1.679, 14.28], [4.496, 5.422, 14.359], [1.34, 1.706, 14.486], [1.372, 8.828, 14.476], [1.443, 5.412, 14.566], [3.181, 7.153, 16.28], [3.181, 10.674, 16.155], [3.168, 3.529, 16.22], [6.038, 7.148, 16.23], [6.048, 10.622, 16.19], [6.042, 3.582, 16.192], [1.346, 5.357, 18.003], [1.355, 8.892, 18.008], [1.335, 1.725, 17.945], [4.647, 5.374, 18.019], [4.645, 8.891, 18.032], [4.642, 1.719, 17.963], [3.167, 7.117, 19.862], [3.153, 10.67, 19.732], [3.152, 3.567, 19.726], [6.08, 7.135, 19.85], [6.074, 10.667, 19.734], [6.068, 3.567, 19.723], [1.328, 5.293, 21.6], [1.346, 8.954, 21.583], [1.377, 1.738, 21.413], [4.663, 5.301, 21.646], [4.633, 8.951, 21.652], [4.612, 1.732, 21.366]]}, "structure_relaxed_in_r2scan": {"lattice_angstrom": [[6.212, 0.0, 0.0], [0.0, 10.759, 0.0], [-0.992, -1.769, 38.295]], "species": ["Zr", "Ag", "Ag", "Zr", "Ag", "Zr", "Zr", "Zr", "Ag", "Zr", "Ag", "Ag", "Ag", "Ag", "Al", "Al", "Al", "Al", "Al", "Al", "Al", "Al", "N", "N", "N", "N", "N", "N", "N", "N", "Al", "Al", "Al", "Al", "Al", "Al", "Al", "Al", "N", "N", "N", "N", "N", "N", "N", "N", "Al", "Al", "Al", "Al", "Al", "Al", "Al", "Al", "N", "N", "N", "N", "N", "N", "N", "N", "Al", "Al", "Al", "Al", "Al", "Al", "Al", "Al", "N", "N", "N", "N", "N", "N", "N", "N", "Al", "Al", "Al", "Al", "Al", "Al", "Al", "Al", "N", "N", "N", "N", "N", "N", "N", "N", "Al", "Al", "Al", "Al", "Al", "Al", "Al", "Al", "N", "N", "N", "N", "N", "N", "N", "N", "Al", "Al", "Al", "Al", "Al", "Al", "Al", "Al", "N", "N", "N", "N", "N", "N", "N", "N", "Al", "Al", "Al", "Al", "Al", "Al", "Al", "Al", "N", "N", "N", "N", "N", "N", "N", "N", "Al", "Al", "Al", "Al", "Al", "Al", "Al", "Al", "N", "N", "N", "N", "N", "N", "N", "N", "Zr", "Zr", "Ag", "Zr", "Zr", "Ag", "Ag", "Ag", "Ag", "Ag", "Zr", "Zr", "Zr", "Zr", "Zr", "Zr", "Ag", "Ag", "Ag", "Zr", "Zr", "Zr", "Ag", "Ag", "Ag", "Zr", "Zr", "Zr", "Ag", "Ag", "Ag", "Zr", "Zr", "Zr", "Ag", "Ag", "Ag"], "cartesian_positions_angstrom": [[4.145, 5.205, -15.057], [0.96, 8.945, -14.937], [0.807, 1.884, -15.129], [4.098, 1.695, -15.009], [0.809, 4.959, -15.008], [4.161, 8.73, -14.962], [2.0, 6.679, -13.244], [2.715, 3.606, -13.021], [5.78, 3.438, -12.877], [1.663, 0.662, -12.888], [4.965, 6.356, -12.585], [4.708, 0.788, -12.42], [6.15, 8.961, -12.43], [3.186, 9.06, -12.369], [3.083, 5.415, -10.41], [1.518, 2.676, -10.412], [0.038, 5.379, -10.355], [4.67, 2.683, -10.336], [6.198, 10.74, -10.237], [1.549, 8.098, -10.243], [3.128, -0.006, -10.216], [4.653, 8.045, -10.166], [3.098, 3.592, -9.783], [1.555, 6.298, -9.673], [1.548, 0.888, -9.696], [6.211, 3.59, -9.705], [4.664, 6.244, -9.674], [4.666, 0.91, -9.621], [3.114, 8.962, -9.574], [6.198, 8.961, -9.588], [3.101, 3.591, -7.835], [6.212, 3.59, -7.8], [1.555, 6.276, -7.771], [1.551, 0.903, -7.769], [4.661, 6.253, -7.766], [4.661, 0.907, -7.732], [3.106, 8.962, -7.693], [-0.002, 8.962, -7.7], [1.557, 2.695, -7.203], [3.102, 5.366, -7.188], [4.65, 2.707, -7.192], [0.006, 5.373, -7.178], [3.1, 0.01, -7.156], [0.006, 0.008, -7.154], [1.551, 8.06, -7.141], [4.659, 8.048, -7.145], [0.002, 5.374, -5.278], [1.552, 8.06, -5.252], [0.002, 0.007, -5.257], [1.555, 2.696, -5.29], [3.105, 5.37, -5.283], [4.659, 8.058, -5.252], [3.104, 10.767, -5.258], [4.655, 2.701, -5.284], [4.658, 6.266, -4.68], [6.211, 8.967, -4.677], [4.659, 0.906, -4.684], [6.213, 3.584, -4.686], [1.554, 6.268, -4.678], [3.106, 8.968, -4.678], [1.553, 0.905, -4.679], [3.103, 3.585, -4.683], [4.659, 6.276, -2.781], [6.212, 8.966, -2.781], [4.659, 0.897, -2.781], [6.212, 3.586, -2.781], [1.553, 6.276, -2.781], [3.106, 8.966, -2.781], [1.553, 0.897, -2.781], [3.106, 3.586, -2.781], [0.0, 5.38, -2.193], [1.553, 8.069, -2.193], [0.0, 0.0, -2.193], [1.553, 2.69, -2.193], [3.106, 5.38, -2.193], [4.659, 8.069, -2.193], [3.106, 10.759, -2.193], [4.659, 2.69, -2.193], [0.0, 5.38, -0.294], [1.553, 8.069, -0.294], [0.0, 0.0, -0.294], [1.553, 2.69, -0.294], [3.106, 5.38, -0.294], [4.659, 8.069, -0.294], [3.106, 10.759, -0.294], [4.659, 2.69, -0.294], [4.659, 6.276, 0.294], [6.212, 8.966, 0.294], [4.659, 0.897, 0.294], [6.212, 3.586, 0.294], [1.553, 6.276, 0.294], [3.106, 8.966, 0.294], [1.553, 0.897, 0.294], [3.106, 3.586, 0.294], [4.659, 6.276, 2.193], [6.212, 8.966, 2.193], [4.659, 0.897, 2.193], [6.212, 3.586, 2.193], [1.553, 6.276, 2.193], [3.106, 8.966, 2.193], [1.553, 0.897, 2.193], [3.106, 3.586, 2.193], [0.0, 5.38, 2.781], [1.553, 8.069, 2.781], [0.0, 0.0, 2.781], [1.553, 2.69, 2.781], [3.106, 5.38, 2.781], [4.659, 8.069, 2.781], [3.106, 10.759, 2.781], [4.659, 2.69, 2.781], [-0.0, 5.378, 4.689], [1.547, 8.06, 4.685], [-0.0, -0.006, 4.681], [1.549, 2.699, 4.679], [3.106, 5.384, 4.69], [4.661, 8.06, 4.683], [3.106, 10.76, 4.664], [4.662, 2.7, 4.68], [4.663, 6.267, 5.295], [6.208, 8.959, 5.272], [4.654, 0.905, 5.245], [6.212, 3.592, 5.302], [1.549, 6.267, 5.296], [3.105, 8.967, 5.244], [1.558, 0.904, 5.246], [3.105, 3.589, 5.27], [4.654, 0.917, 7.124], [1.561, 0.914, 7.126], [3.105, 8.949, 7.127], [3.104, 3.592, 7.164], [6.201, 8.946, 7.18], [1.548, 6.264, 7.214], [4.664, 6.264, 7.215], [6.212, 3.61, 7.221], [0.001, 0.027, 7.651], [1.571, 8.07, 7.731], [3.11, 10.754, 7.716], [4.626, 8.062, 7.749], [1.564, 2.686, 7.769], [4.645, 2.691, 7.764], [3.107, 5.359, 7.793], [0.001, 5.386, 7.879], [0.0, 10.702, 9.495], [3.131, 10.737, 9.575], [1.544, 8.112, 9.631], [1.581, 2.695, 9.661], [4.638, 2.694, 9.656], [4.64, 8.084, 9.674], [3.12, 5.376, 9.692], [0.004, 5.405, 9.868], [6.194, 8.978, 9.992], [1.551, 0.853, 10.259], [4.693, 0.878, 10.257], [6.208, 3.493, 10.274], [3.102, 3.575, 10.334], [1.637, 6.362, 10.328], [4.594, 6.331, 10.353], [3.088, 8.996, 10.374], [0.051, 1.401, 11.854], [2.9, 7.092, 12.108], [-0.004, 9.398, 12.185], [2.952, 10.572, 12.321], [3.139, 3.476, 12.495], [6.021, 6.754, 12.636], [0.007, 3.969, 12.654], [4.49, 8.774, 14.236], [4.567, 1.629, 14.266], [4.464, 5.335, 14.37], [1.368, 1.677, 14.453], [1.354, 8.795, 14.45], [1.427, 5.327, 14.546], [3.174, 7.112, 16.279], [3.156, 10.619, 16.158], [3.144, 3.46, 16.23], [6.064, 7.094, 16.234], [6.058, 10.609, 16.172], [6.056, 3.496, 16.208], [1.328, 5.294, 17.99], [1.336, 8.862, 17.994], [1.322, 1.658, 17.948], [4.614, 5.299, 17.99], [4.616, 8.876, 18.01], [4.607, 1.65, 17.965], [3.141, 7.062, 19.787], [3.13, 10.634, 19.73], [3.132, 3.508, 19.697], [6.083, 7.084, 19.793], [6.082, 10.623, 19.764], [6.073, 3.49, 19.703], [1.319, 5.248, 21.551], [1.358, 8.869, 21.553], [1.343, 1.708, 21.453], [4.645, 5.242, 21.572], [4.603, 8.871, 21.62], [4.561, 1.689, 21.37]]}}], "run_times": ["structure search with the learned potential PET-MAD (195 atoms): 724 s on 16 vCPUs (Intel Xeon).", "r²SCAN relaxation in our DFT code (195 atoms): 433 s on 16 vCPUs (Intel Xeon).", "r²SCAN single point in our DFT code (195 atoms): 1,713 s on 16 vCPUs (Intel Xeon)."]}